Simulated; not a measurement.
{"material": "amorphous C₈₄H₁₆ at 2.822 g/cm³", "family": "covalent amorphous films", "design": {"base": "C", "second": "H", "second_percent": 16, "third": null, "third_percent": 0, "fourth": null, "fourth_percent": 0, "packing": 90}, "nominal_atomic_percent": {"C": 84.0, "H": 16.0}, "method": "One cell of this glass, which learned potentials quenched from the melt and DFT then relaxed. One cell's values scatter about the glass's. Springs hindered gas molecules from forming while it was hot, and where there is Si they also hinder any O from bonding to C or H. The density is an input. So fast a quench leaves far more dangling bonds than a real film has, and the composition may really crystallise or unmix. VASP then calculated the cells in r²SCAN+rVV10 at one k-point, without spin. A cell counts as relaxed if no force is over 0.15 eV/Å. A learned potential proposes how the ions follow a strain or a field, and directions in which it slides are pinned. That can leave one cell's modulus a fifth too high. The moduli are Voigt's averages, an upper bound. Neighbours are counted within 0.4 Å of the sum of their covalent radii but not across four-membered rings, and their means are over the atoms other than hydrogen. The mean bond length averages each kind of bond's median, and leaves out bonds to hydrogen. The formation energy is from the elements' crystals and molecules, whose runs had their own cutoff and k-meshes, with no correction. The electrons' responses are plain r²SCAN's. The spectrum is of independent electrons on a finer mesh, with the empty bands raised by HSE06's shift. The index is at 633 nm, from ε∞ in a finite field, with that spectrum's dispersion. A defect's absorption can pull a cell's index below √ε∞.", "check_against_measurements": {"summary": "Against measurements on deposited films, at their measured densities, this method's mean error, and its root-mean-square error in a change, were: Young's modulus 15% high and 31% (9 cases, and 4 with no value); index 31% high and 76% (10 cases, and 7 with no value); dielectric constant κ 4% low and 23% (13 cases, and 1 with no value). Over amorphous materials of all sorts, they were 1% high and 2% for 50 bond lengths, and 1% high and 13% for 53 coordination numbers. The index did no better than predicting no change. No formation energy or thermal conductivity was compared.", "properties": {"Young's modulus": {"bar": "missed, with an error in a change of 31%, against a bar of 22% and 143% for predicting no change", "least_change_taken_as_resolved": "37%"}, "dielectric constant κ": {"bar": "missed, with an error in a change of 23%, against a bar of 15% and 40% for predicting no change", "least_change_taken_as_resolved": "27%"}, "mean bond length": {"bar": "missed, with an error in a change of 2.7% among films, against a bar of 2% and 22% for predicting no change", "least_change_taken_as_resolved": "4%"}, "mean coordination number": {"bar": "missed, with an error in a change of 13% (15% among films), against a bar of 10% and 69% for predicting no change", "least_change_taken_as_resolved": "17%"}}, "failed": {"refractive index": "an error in a change of 76%, against a bar of 3.5% and 18% for predicting no change"}}, "atoms_in_the_cell": {"C": 94, "H": 18}, "density_g_per_cm3": 2.822, "youngs_modulus_gpa": 565.916, "mean_coordination": 3.66, "mean_bond_length_angstrom": 1.518, "formation_energy_ev_per_atom": 0.497, "pressure_gpa": 9.176, "bulk_modulus_gpa": 297.995, "shear_modulus_gpa": 239.088, "hse06_gap_between_levels_at_gamma_ev": 0.548, "failures": ["It gave no response to a field. Its gap in r²SCAN is under 0.25 eV, which is too narrow for a finite field."], "structure_from_the_learned_potential": {"cubic_cell_side_angstrom": 8.772, "positions_angstrom": {"C": [[1.358, 4.895, 2.182], [2.461, 6.821, 5.462], [4.032, 0.137, 6.832], [1.705, 4.107, 6.234], [7.737, 6.753, 8.634], [2.611, 3.109, 6.944], [8.765, 1.611, 3.262], [0.663, 4.887, 6.702], [7.872, 6.424, 5.289], [8.132, 1.529, 0.399], [3.529, 2.139, 5.688], [8.184, 5.344, 0.262], [4.48, 6.139, 1.805], [2.758, 1.991, 0.647], [7.832, 8.668, 7.258], [4.633, 8.756, 1.482], [2.047, 5.71, 4.449], [2.043, 4.411, 4.887], [5.884, 1.165, 5.641], [5.404, 2.876, 1.173], [1.747, 6.4, 0.061], [5.089, 6.852, 3.995], [8.581, 4.321, 7.818], [6.986, 5.872, 2.392], [6.688, 7.459, 2.313], [5.438, 0.164, 6.674], [2.18, 8.408, 3.557], [3.833, 3.916, 7.41], [1.692, 5.892, 3.103], [4.904, 5.387, 0.54], [7.699, 3.518, 6.876], [8.519, 7.563, 7.941], [3.09, 0.622, 5.821], [5.026, 2.37, 6.012], [0.029, 2.717, 1.008], [7.21, 4.753, 1.324], [2.343, 3.397, 3.93], [7.473, 1.436, 5.546], [3.853, 1.72, 3.202], [3.947, 4.893, 6.295], [3.461, 8.659, 8.11], [0.752, 8.586, 5.614], [3.01, 3.182, 1.526], [8.449, 1.219, 7.779], [1.59, 0.915, 6.1], [3.78, 7.407, 1.262], [5.619, 3.498, 5.218], [1.86, 3.476, 2.503], [1.937, 1.164, 1.612], [7.07, 4.06, 5.553], [5.661, 6.472, 2.693], [5.096, 2.01, 8.683], [1.9, 2.455, 8.139], [1.258, 1.17, 7.555], [1.59, 7.281, 2.677], [4.016, 1.016, 0.341], [3.057, 8.133, 4.747], [8.032, 3.565, 4.509], [4.282, 0.314, 2.893], [5.903, 4.319, 0.696], [3.219, 2.453, 4.314], [2.199, 7.426, 1.312], [3.352, 6.202, 6.547], [6.824, 5.511, 5.259], [0.237, 6.128, 5.968], [7.653, 3.362, 1.677], [7.217, 0.924, 1.414], [7.868, 2.192, 6.797], [1.191, 7.249, 6.191], [4.96, 2.892, 7.442], [0.795, 3.568, 8.757], [7.957, 0.555, 2.766], [6.239, 8.406, 1.216], [4.308, 7.964, 3.98], [6.418, 8.442, 7.523], [3.926, 7.263, 8.583], [4.267, 2.934, 2.193], [6.596, 2.31, 1.917], [3.705, 4.881, 8.564], [0.962, 5.144, 0.718], [0.913, 2.211, 2.206], [1.172, 7.427, 7.767], [7.466, 7.805, 4.826], [6.383, 7.516, 8.689], [8.083, 0.049, 5.735], [2.739, 0.719, 2.781], [7.442, 8.212, 3.346], [8.16, 2.228, 4.395], [5.268, 6.596, 8.412], [5.541, 5.827, 4.906], [1.87, 8.725, 8.206], [4.81, 4.69, 5.323], [3.038, 6.134, 8.106], [1.534, 8.698, 0.866]], "H": [[6.412, 7.811, 5.065], [0.521, 7.48, 2.564], [5.875, 3.441, 7.456], [6.013, 1.48, 8.475], [5.586, 0.861, 4.644], [3.135, 4.19, 0.731], [8.548, 4.261, 3.871], [4.524, 3.726, 2.893], [7.67, 5.78, 3.215], [1.323, 1.776, 5.495], [3.796, 5.551, 2.414], [4.186, 6.91, 6.5], [6.328, 2.184, 2.966], [6.275, 4.156, 8.481], [5.704, 3.189, 4.181], [1.015, 8.576, 4.481], [0.472, 8.498, 0.965], [5.487, 6.218, 7.417]]}}, "structure_relaxed_by_dft": {"cubic_cell_side_angstrom": 8.772, "positions_angstrom": {"C": [[1.355, 4.91, 2.185], [2.448, 6.836, 5.454], [4.024, 0.114, 6.815], [1.711, 4.125, 6.241], [7.738, 6.766, 8.656], [2.615, 3.109, 6.935], [0.086, 1.527, 3.279], [0.656, 4.876, 6.703], [7.874, 6.415, 5.305], [8.079, 1.613, 0.399], [3.52, 2.152, 5.702], [8.186, 5.348, 0.257], [4.474, 6.139, 1.798], [2.778, 2.0, 0.647], [7.824, 8.68, 7.274], [4.639, 8.749, 1.476], [2.06, 5.728, 4.445], [2.043, 4.437, 4.883], [5.887, 1.164, 5.64], [5.405, 2.87, 1.173], [1.754, 6.406, 0.051], [5.074, 6.847, 4.005], [8.577, 4.309, 7.819], [6.987, 5.849, 2.389], [6.678, 7.44, 2.319], [5.434, 0.149, 6.672], [2.16, 8.479, 3.542], [3.824, 3.921, 7.406], [1.695, 5.909, 3.09], [4.901, 5.388, 0.529], [7.688, 3.512, 6.863], [8.516, 7.572, 7.952], [3.072, 0.617, 5.823], [5.023, 2.371, 6.02], [0.093, 2.705, 1.055], [7.209, 4.732, 1.303], [2.32, 3.397, 3.938], [7.478, 1.424, 5.543], [3.863, 1.738, 3.206], [3.952, 4.908, 6.286], [3.464, 8.684, 8.117], [0.738, 8.555, 5.636], [3.028, 3.211, 1.523], [8.44, 1.253, 7.78], [1.577, 0.902, 6.112], [3.781, 7.415, 1.25], [5.623, 3.485, 5.217], [1.845, 3.482, 2.527], [1.967, 1.178, 1.599], [7.075, 4.038, 5.528], [5.65, 6.459, 2.699], [5.098, 2.019, 8.685], [1.907, 2.468, 8.14], [1.247, 1.177, 7.562], [1.597, 7.312, 2.678], [4.022, 1.023, 0.34], [3.032, 8.164, 4.747], [8.036, 3.525, 4.47], [4.266, 0.296, 2.884], [5.895, 4.316, 0.694], [3.222, 2.475, 4.331], [2.192, 7.438, 1.307], [3.359, 6.217, 6.527], [6.839, 5.493, 5.238], [0.234, 6.12, 5.984], [7.658, 3.317, 1.591], [7.212, 0.92, 1.451], [7.861, 2.191, 6.782], [1.184, 7.235, 6.218], [4.954, 2.895, 7.448], [0.816, 3.566, 8.765], [7.97, 0.523, 2.753], [6.226, 8.395, 1.226], [4.286, 7.96, 3.979], [6.408, 8.448, 7.539], [3.932, 7.288, 8.569], [4.279, 2.925, 2.217], [6.601, 2.293, 1.926], [3.748, 4.925, 8.505], [0.967, 5.137, 0.714], [0.947, 2.21, 2.21], [1.172, 7.426, 7.77], [7.456, 7.791, 4.841], [6.385, 7.532, 8.71], [8.066, 0.035, 5.76], [2.791, 0.749, 2.746], [7.447, 8.188, 3.352], [8.17, 2.195, 4.381], [5.277, 6.612, 8.402], [5.55, 5.805, 4.889], [1.869, 8.738, 8.209], [4.812, 4.681, 5.316], [3.053, 6.168, 8.08], [1.538, 8.715, 0.866]], "H": [[6.397, 7.791, 5.067], [0.516, 7.508, 2.588], [5.864, 3.453, 7.454], [6.03, 1.505, 8.48], [5.576, 0.872, 4.639], [3.125, 4.132, 0.865], [8.526, 4.217, 3.799], [4.549, 3.73, 2.902], [7.659, 5.739, 3.223], [1.313, 1.745, 5.47], [3.788, 5.543, 2.395], [4.194, 6.923, 6.465], [6.349, 2.249, 2.986], [6.261, 4.147, 8.475], [5.674, 3.164, 4.179], [0.896, 8.515, 4.547], [0.472, 8.54, 0.977], [5.516, 6.225, 7.413]]}}, "run_times": ["melt and quenches on learned NEPs in LAMMPS, and an anneal on PET-MAD-S 1.6, 6 runs (112 to 113 atoms): 6,217 to 6,350 s each on 4 vCPUs (AMD EPYC).", "r²SCAN+rVV10 relaxation in VASP, 6 runs (112 to 113 atoms): 211 to 1,004 s each on 16 vCPUs (AMD EPYC, Intel Xeon).", "r²SCAN response to a field in VASP, with no result, 3 runs: 38 to 84 s each on 16 vCPUs (AMD EPYC, Intel Xeon).", "r²SCAN+rVV10 elastic constants in VASP, 6 runs (112 to 113 atoms): 419 to 752 s each on 16 vCPUs (AMD EPYC, Intel Xeon).", "HSE06 levels in VASP, 4 runs (112 to 113 atoms): 74 to 413 s each on 16 vCPUs (AMD EPYC, Intel Xeon).", "r²SCAN optical spectrum in VASP, 4 runs (112 to 113 atoms): 388 to 453 s each on 16 vCPUs (AMD EPYC).", "r²SCAN response to a field in VASP (113 atoms): 604 s on 16 vCPUs (Intel Xeon).", "r²SCAN+rVV10 force constants in VASP (113 atoms): 878 s on 16 vCPUs (Intel Xeon)."]}